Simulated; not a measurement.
{"formula": "BaCaSn3", "space_group": "P4_2/mmc", "property": "optical response and colour of a metal", "method": {"name": "r²SCAN", "program": "dft", "known_error": "In our tests on 21 metals, its reflectance near 633 nm missed the measured one by 4 percentage points in the median, but by 19 to 28 in copper, TiN and AuAl₂, and in an earlier test by 38 in VN."}, "notes": ["The spectrum is that of independent particles, without local fields or spin–orbit coupling. The free electrons' damping isn't calculated, but taken as 0.1 eV. The transitions between bands are smeared by 0.1 eV, and their lifetimes, which would smooth peaks and dips, are left out.", "A reflectance is a flat surface's at normal incidence, and the colour is that of its mirror reflection in daylight. They and ε are means over polarisations. The film is free-standing and has that mean ε, and the sunlight is AM1.5G. The sphere is far smaller than the wavelength, and a value for a range is a mean over photon energy. The dip is the lowest clear local minimum from 390 to 750 nm, and its place is only rough.", "The lowest plasmon is taken as the first energy at which ε₁ rises through zero with an ε₂ under 2, or under 5 if that zero is sharp. The strongest peak of energy loss can lie far higher. Over 8 eV ε₁ often grazes zero, so the plasmon can be many eV wide, and another zero could have counted. Its energy hasn't been tested against measurement."], "caution": "The crystal's structure or ground state is in some doubt; see the notes after the results.", "values": {"unscreened_plasma_energy_of_free_electrons_eV": 3.21, "least_unscreened_plasma_energy_over_polarisations_eV": 2.93, "polarisation_of_plasmon_and_onset": "along c", "lowest_plasmon_eV": 10.57, "interband_onset_eV": null, "reflectance_percent": {"450 nm": 48, "550 nm": 50, "633 nm": 49, "650 nm": 50}, "permittivity_at_633_nm": {"ε1": -1.3, "ε2": 16}, "dip_in_reflectance": {"wavelength_nm": 480, "reflectance_percent": 48}, "interband_ε2": {"0.5 eV": 29, "0.75 eV": 22, "1 eV": 22, "1.25 eV": 25, "1.5 eV": 25, "2 eV": 15, "3 eV": 12, "5 eV": 4.7}, "plasmonic_quality_−ε1/ε2_at_633_nm": 0.08, "colour_CIELAB": {"L*": 76, "a*": -1, "b*": 1, "C*": 2}, "sunlight_absorbed_by_an_opaque_piece_percent": 48, "daylight_through_a_10_nm_film_percent": 29, "width_of_hyperbolic_range_eV": 0.0, "absorption_of_a_small_sphere_in_water_um2_per_um3": {"400 to 700 nm": 16, "700 to 1350 nm": 6.5}, "mean_interband_ε2_from_800_to_2500_nm": 24}, "structure": {"cell": {"a": 4.92, "c": 13.649}, "sites": [["Ba", "2e", 0, 0, 0.25], ["Ca", "2c", 0, 0.5, 0], ["Sn", "2d", 0, 0.5, 0.5], ["Sn", "4h", 0.5, 0.5, 0.1466]], "relaxed_in": "r²SCAN", "starting_structure": "a calculated one from the Alexandria database"}, "ground_state": {"method": "r²SCAN", "program": "dft", "energy_above_hull_meV_per_atom": 70, "magnetic_order": "none"}, "notes_on_the_results": {"notes": ["The free electrons' plasma energy is 3.21 eV (2.9 across c and 3.7 along c). The plasmon is given for light polarised along c, where the crystal conducts best. That polarisation's ε₁ first rises through zero at 0.67 eV, but with an ε₂ of 34 that is too damped to count as a plasmon. The lowest zero that is sharp, or has little loss, is the plasmon at 10.57 eV.", "For light polarised along c, the ε₂ of the transitions between bands is already over 1 at 0.3 eV, the lowest energy that is looked at, so no onset is given. A clear window, in which it stays under 1 just above the plasmon, is looked for only where the plasmon lies under 5 eV.", "At 633 nm, by axis, ε is 3.7 + 12i across c and −11 + 24i along c. Depending on the polarisation, it reflects 40% across c and 67% along c, a contrast of 26 points by the unrounded values.", "The absorption of a small sphere of it in water has no strong, clear peak between 0.5 and 5 eV, but rises to 124 μm² per μm³ by 5 eV. The sphere's plasmon needs ε₁ near −3.5 and a small ε₂.", "From 1.42 eV to 3.71 eV, ε₁ is negative for one polarisation and positive for another, and that is the widest of several such stretches. But to count as hyperbolic it has to be larger in size than ε₂ in both, and no such range is 0.05 eV wide. Within that stretch it comes nearest at 2.12 eV, where ε is 5.1 + 12i across c and −11 + 23i along c.", "The remaining notes are on the crystal's structure and ground state.", "Another structure of this formula, a measured one (COD 4308071) in space group Cmce, lies 58 meV per atom below the crystal."]}, "run_times": {"this_property": ["r²SCAN single point with independent-particle optics (10 atoms, 196 k-points, 98-point k-mesh for the optics, 172 bands, k·p interpolation between the k-points): 96 s on 4 vCPUs (AMD EPYC)."]}}